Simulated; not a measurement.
{"formula": "La2Pd4InAs3", "space_group": "P-4m2", "property": "optical response and colour of a metal", "method": {"name": "r²SCAN", "program": "dft", "known_error": "In our tests on 21 metals, its reflectance near 633 nm missed the measured one by 4 percentage points in the median, but by 19 to 28 in copper, TiN and AuAl₂, and in an earlier test by 38 in VN."}, "notes": ["The spectrum is that of independent particles, without local fields or spin–orbit coupling. The free electrons' damping isn't calculated, but taken as 0.1 eV. The transitions between bands are smeared by 0.1 eV, and their lifetimes, which would smooth peaks and dips, are left out.", "A reflectance is a flat surface's at normal incidence, and the colour is that of its mirror reflection in daylight. They and ε are means over polarisations. The film is free-standing and has that mean ε, and the sunlight is AM1.5G. The sphere is far smaller than the wavelength, and a value for a range is a mean over photon energy.", "r²SCAN misplaces the f levels of La, so the transitions from or to them are unreliable.", "The lowest plasmon is taken as the first energy at which ε₁ rises through zero with an ε₂ under 2, or under 5 if that zero is sharp. The strongest peak of energy loss can lie far higher. Over 8 eV ε₁ often grazes zero, so the plasmon can be many eV wide, and another zero could have counted. Its energy hasn't been tested against measurement."], "values": {"unscreened_plasma_energy_of_free_electrons_eV": 3.31, "least_unscreened_plasma_energy_over_polarisations_eV": 2.61, "polarisation_of_plasmon_and_onset": "across c", "lowest_plasmon_eV": 13.0, "interband_onset_eV": null, "reflectance_percent": {"450 nm": 43, "550 nm": 48, "633 nm": 47, "650 nm": 46}, "permittivity_at_633_nm": {"ε1": 3.4, "ε2": 16}, "interband_ε2": {"0.5 eV": 80, "0.75 eV": 36, "1 eV": 25, "1.25 eV": 16, "1.5 eV": 17, "2 eV": 16, "3 eV": 10, "5 eV": 8.6}, "colour_CIELAB": {"L*": 74, "a*": -1, "b*": 5, "C*": 5}, "sunlight_absorbed_by_an_opaque_piece_percent": 48, "daylight_through_a_10_nm_film_percent": 30, "width_of_hyperbolic_range_eV": 0.0, "absorption_of_a_small_sphere_in_water_um2_per_um3": {"400 to 700 nm": 18, "700 to 1350 nm": 7.7}, "mean_interband_ε2_from_800_to_2500_nm": 30}, "structure": {"cell": {"a": 4.295, "c": 10.978}, "sites": [["La", "2g", 0, 0.5, 0.2311], ["Pd", "1a", 0, 0, 0], ["Pd", "1b", 0.5, 0.5, 0], ["Pd", "2g", 0, 0.5, 0.6459], ["In", "1c", 0.5, 0.5, 0.5], ["As", "1d", 0, 0, 0.5], ["As", "2g", 0, 0.5, 0.8693]], "relaxed_in": "r²SCAN", "starting_structure": "a calculated one from the Alexandria database"}, "ground_state": {"method": "r²SCAN", "program": "dft", "energy_above_hull_meV_per_atom": 77, "magnetic_order": "none"}, "notes_on_the_results": {"notes": ["The free electrons' plasma energy is 3.31 eV (3.6 across c and 2.6 along c). The plasmon is given for light polarised across c, where the crystal conducts best. That polarisation's ε₁ first rises through zero at 1.37 eV, but with an ε₂ of 15 that is too damped to count as a plasmon. The lowest zero that is sharp, or has little loss, is the plasmon at 13.00 eV.", "Up to 8 eV, the mean ε₂ of the transitions between bands has a local peak of 84 at 0.4 eV. For light polarised across c, the ε₂ of the transitions between bands is already over 1 at 0.3 eV, the lowest energy that is looked at, so no onset is given. A clear window, in which it stays under 1 just above the plasmon, is looked for only where the plasmon lies under 5 eV.", "Between 0.5 and 5 eV, a small sphere of it in water absorbs with its most prominent peak at 1.35 eV, where its cross-section for each volume is 9.5 μm² per μm³ and ε is 0.32 + 14i for the polarisation that absorbs most. By 5 eV that cross-section has risen further, to 50. The sphere's plasmon needs ε₁ near −3.5 and a small ε₂.", "From 4.97 eV to 5.60 eV, ε₁ is negative for one polarisation and positive for another, and that is the widest of several such stretches. But to count as hyperbolic it has to be larger in size than ε₂ in both, and no such range is 0.05 eV wide. Within that stretch it comes nearest at 5.28 eV, where ε is 0.99 + 7.3i across c and −1.8 + 8.3i along c."]}, "run_times": {"this_property": ["r²SCAN single point with independent-particle optics (10 atoms, 294 k-points, 147-point k-mesh for the optics, 181 bands, k·p interpolation between the k-points): 2.5 min on 4 vCPUs (Intel Xeon)."]}}